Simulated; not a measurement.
{"formula": "CuGa2AsTe2", "space_group": "I-4m2", "property": "point defect", "of": {"defect": "Ga on Cu's site"}, "method": {"name": "HSE06 supercell at one k-point, with the atoms held where r²SCAN+rVV10 left them after a search in PBEsol, and corrected for its size", "program": "VASP 6.6.1, with our DFT code for the band gap and the permittivities, our DFT code for the step to the valence-band top, and pydefect 0.10.1 for the correction", "known_error": "This sort of defect wasn't checked systematically, but donors' levels deeper than 0.1 eV were 0.3 eV from measured ones on average, and anion vacancies' 0.5 eV. Any check of this hybrid's levels against measurement, here or in the notes, used r²SCAN's step from the supercell's highest filled level to the valence-band top. None was repeated with the hybrid's own step, which is used here. That step is calculated in our DFT code, and is taken to be the same in VASP."}, "notes": ["Charges from +2 to 0 were calculated, in a supercell of 54 atoms whose images lie 12.4 Å apart. There, at one mean-value k-point, away from Γ, VASP relaxed twelve defect structures with PBEsol, and then, with r²SCAN+rVV10, the best at each charge that the defect held. A relaxation stops, often at its first step in the second functional, once it is predicted to gain under 4 meV more in the first or 8 meV in the second, and that gain is counted. One that runs out of steps may have up to 50 meV left. The size correction (after Kumagai and Oba) uses a static permittivity of 12.3 to 12.5 by axis, from our DFT code's perturbation theory with r²SCAN. That functional gives this crystal a direct gap of only 0.42 eV, so the permittivity is a rough one, from a coarse k-mesh that avoids the points of high symmetry.", "The remaining notes are on the crystal's structure and ground state.", "The ground state's two gaps alone don't show whether spin–orbit coupling has inverted the bands.", "r²SCAN+rVV10 puts Cu's and Ag's filled d levels too high, so such a compound's gap is typically 0.6 to 1.1 eV too narrow, and can close.", "With spin–orbit coupling a gap in r²SCAN+rVV10 is usually too narrow, unless the bands are inverted, so it needn't be nearer the real one than the gap without."], "caution": "Some of these results are doubtful; see the notes after them.", "structure": {"cell": {"a": 4.141, "c": 17.755}, "sites": [["Cu", "2a", 0, 0, 0], ["Ga", "4e", 0, 0, 0.3266], ["As", "2c", 0, 0.5, 0.25], ["Te", "4f", 0, 0.5, 0.582]], "relaxed_in": "r²SCAN+rVV10", "starting_structure": "a calculated one, made by putting other elements into a structure from the Materials Project or the Crystallography Open Database and relaxing it with the learned potential PET-OMat"}, "values": {"host_band_gap_eV": 0.94, "stable_charges": [2, 0], "further_charges_may_be_stable": true, "transition_levels": [{"charges": "+2/0", "above_valence_band_eV": 0.67, "below_conduction_band_eV": 0.27}]}, "ground_state": {"method": "r²SCAN+rVV10", "program": "our DFT code", "energy_above_hull_meV_per_atom": 17, "magnetic_order": "none"}, "notes_on_the_results": {"notes": ["VASP then ran HSE06 on four of the defect's structures and on the perfect cell, with the atoms held. Those are the states that were stable in r²SCAN or might become so, and the hybrid hasn't tested any other charge. The valence-band top is the perfect cell's highest level, moved by HSE06's own step from its k-point to the true top, and the gap of 0.9 eV is HSE06's by our DFT code. These values leave out spin–orbit coupling, which narrows the ground state's gap by 0.15 eV. The step from the perfect cell's highest filled level to the valence-band top is 0.23 eV, by two HSE06 runs in our DFT code on r²SCAN+rVV10's structures: the perfect supercell at its one k-point, and the crystal's own cell on a k-mesh. Having only one k-point shifts that level, usually downwards through the exact exchange, and counting the step from it cancels that error.", "As the Fermi level rises through the gap, the defect's charge goes from +2 to 0. (+2/0) lies 0.67 eV above the valence-band top and 0.27 eV below the conduction-band bottom. It takes more than one electron at once (negative U), and there the charge +1 lies 0.15 eV higher. No negative state was found to be stable in the gap.", "Counting from the valence-band top, the study from r²SCAN+rVV10's energies, in the same gap, has (+2/0) at 0.64 eV.", "At a charge of +2, it has 4 Te at 2.62 Å, where Cu had 4 Te at 2.53 Å. At a charge of 0, it has 1 Cu at 2.69 Å, 5 Te at 2.78 to 3.24 Å and 2 Ga at 2.95 to 3.01 Å, where Cu had 4 Te at 2.53 Å (of which 1 Te is now 4.30 Å away), and lies 2.1 Å off the site.", "No run was made at a negative charge, since the search stops where PBEsol shows no level of the defect's own for more electrons, so such a state isn't ruled out.", "At a charge of 0 it has moved so far that it is really an interstitial beside a vacancy. Only the nearest neighbours are listed, so longer bonds may be left out."]}, "run_times": {"this_property": ["Our DFT code, r²SCAN single point, 2 runs (6 atoms): 8 s (64 k-points) and 9 s (243 k-points) on 4 vCPUs (AMD EPYC).", "Our DFT code, r²SCAN single point with band energies, 3 runs (6 atoms): from 9 s (147 k-points, bands at 4 k-points) to 16 s (144 k-points, bands at 87 k-points) on 4 vCPUs (AMD EPYC), summing to 38 s.", "Our DFT code, HSE06 single point with band energies (6 atoms, 147 k-points, bands at 4 k-points): 87 s on 16 vCPUs (AMD EPYC).", "Our DFT code, HSE06 single point (6 atoms, 147 k-points): 37 s on 16 vCPUs (AMD EPYC).", "Our DFT code, r²SCAN DFPT permittivity and Born charges with their ground state (6 atoms, 64 k-points): 4.2 min on 4 vCPUs (AMD EPYC).", "Our DFT code, r²SCAN DFPT Γ-point phonons with their ground state (6 atoms, 64 k-points): 18 min on 4 vCPUs (AMD EPYC).", "pydefect, finite-size charge corrections, 18 runs: 2 to 3 s each on 4 vCPUs, summing to 40 s.", "Our DFT code, HSE06 single point of the perfect supercell for the step to the valence-band top (54 atoms, 1 k-point): 21 s on 16 vCPUs (Intel Xeon).", "Our DFT code, HSE06 single point with band edges for the step to the valence-band top (6 atoms, 108 k-points): 11 s on 16 vCPUs (Intel Xeon).", "Its runs, timed or not, include those on the perfect crystal, and the semilocal search for the defect's structures."]}}